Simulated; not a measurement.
{"formula": "NaCuCoF5", "space_group": "P-1", "property": "magnetic ordering temperature, exchange couplings and magnons", "method": {"name": "r²SCAN+U (U = 2.3 eV on Co) fit to collinear orders' energies, with a classical Monte Carlo", "program": "The DFT code and UppASD 6.0.2", "known_error": "On oxides and fluorides with a U it was mostly too low, and came within a quarter of the measured ordering temperature for 7 of 9 in our first test but only 1 of 11 in a second, where it gave 0.1 to 2 times the measured one, and it was far too high for a ferromagnetic iodide."}, "notes": ["These values belong to the calculated collinear order, which may well not be the real one, and another order would have others.", "The couplings are from the energies of collinear orders, with the relaxed crystal held. 12 runs were made, in cells of up to 64 atoms. The k-meshes have 16 to 32 points.", "The Curie–Weiss temperature is much rougher than an ordering temperature, and can have the wrong sign where couplings compete.", "With a U the couplings and magnons may still be too strong. Classical spins order too low, which can hide that in the temperature.", "An element's sites are numbered as they come in the structure.", "The remaining notes are on the crystal's structure and ground state.", "r²SCAN+U can choose the wrong magnetic order, or give one to a crystal that really has none.", "With a U, an order of the d orbitals can distort a crystal far more than it really does."], "caution": "Some of these results are doubtful; see the notes after them.", "structure": {"cell": {"a": 5.31, "b": 5.915, "c": 7.301, "alpha": 105.72, "beta": 91.66, "gamma": 115.71}, "sites": [["Na", "2i", 0.3482, 0.6941, 0.2675], ["Cu", "2i", 0.3912, 0.7634, 0.775], ["Co", "1a", 0, 0, 0], ["Co", "1b", 0, 0, 0.5], ["F", "2i", 0.0349, 0.677, 0.8667], ["F", "2i", 0.21, 0.0248, 0.2571], ["F", "2i", 0.2621, 0.85, 0.5724], ["F", "2i", 0.2902, 0.3621, 0.639], ["F", "2i", 0.4223, 0.2134, 0.9878]], "relaxed_in": "r²SCAN+U (U = 2.3 eV on Co)", "starting_structure": "a calculated one from the Alexandria database"}, "values": {"curie_temperature_K": null}, "ground_state": {"method": "r²SCAN+U", "program": "dft", "energy_above_hull_meV_per_atom": 39, "magnetic_order": "ferrimagnetic"}, "notes_on_the_results": {"notes": ["This fit gave KCuF₃ five times its measured temperature, so with spins on Cu none of the figures below is given as a value.", "They are fitted to E = −Σ J e·e over pairs of unit vectors, so a positive J favours parallel spins. There are 7 couplings, out to 3.9 Å, which take in those of longer bonds. The fit misses the energies by 0.08 meV per spin, where those energies span 18 meV per spin. The spins are Cu 1.0, Co2 3.0 and Co1 3.0 μB, by the orders' net moments.", "The chief couplings in meV, each with the first atom's number of such neighbours and how their spins lie: Cu–Co1 −1.5 (1 at 3.10 Å, opposed), −0.9 (1 at 3.23 Å, opposed); Cu–Cu +0.40 (1 at 3.46 Å, parallel); Co2–Co1 −1.1 (2 at 3.65 Å, parallel); Cu–Co2 −11.9 (1 at 3.76 Å, opposed), −4.0 (1 at 3.80 Å, opposed), +0.19 (1 at 3.93 Å, opposed).", "All of one atom's couplings add up to: Cu +18.5, Co2 +29.3, Co1 +2.68 meV. In such a sum each counts as positive where it favours this order. In the model, parallel spins lie 18 meV per spin above this order, with the structure held.", "Cooled in UppASD, the model ends in another collinear order, 0.19 meV per spin below this order. That gain is 2.1% of the cooled state's energy. In that state the Cu–Co2 pairs at 3.93 Å that are opposed in this order have a mean cosine of +1.00.", "In a classical Monte Carlo (UppASD) the cooled state orders at 23 K, against 89 K in mean field. That state isn't the collinear order that was calculated. The Curie–Weiss temperature is −49 K for these classical spins. In a ferrimagnet the Curie–Weiss temperature describes only the susceptibility far above the transition, and says little about the transition itself.", "With the same couplings, quantum spins that all had one S would have mean-field and Curie–Weiss temperatures (S + 1)/S times as large as these classical ones. But the model's moments differ in size, and if the real spins do too, no such factor holds.", "The remaining notes are on the crystal's structure and ground state.", "The crystal's relaxation began in space group C2/c with 16 atoms in the primitive cell, and didn't keep that symmetry.", "The crystal has moments on Cu, which has no U, and in our tests on such compounds the gap in r²SCAN+U was typically a third of HSE06's."]}, "run_times": {"this_property": ["r²SCAN+U single point, 12 runs (spin-polarised): from 21 s (32 atoms, 32 k-points) to 69 s (64 atoms, 16 k-points) on 16 vCPUs (Intel Xeon), summing to 7.2 min.", "UppASD, classical Heisenberg Monte Carlo temperature scan with the model's ground state (8 spins and 26 couplings per cell, supercells of some thousands of spins): 25 s on 16 vCPUs (AMD EPYC).", "Together these used 2.0 vCPU-hours."]}}